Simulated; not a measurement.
{"formula": "SrCa2YbSb2O", "space_group": "I4mm", "property": "Mössbauer parameters", "of": {"nucleus": "121Sb"}, "method": {"name": "r²SCAN+rVV10", "program": "dft", "known_error": "In our tests its isomer shifts missed 16 measured ones by 0.5 mm/s on average, and its quadrupole couplings missed 83 measured ones of various elements, three of them Sb's, by 10% in the median."}, "notes": ["The parameters are for atoms at rest. Velocities are for the γ ray of 37.13 keV. The coupling is eQVzz, for the ground level's tabulated quadrupole moment Q of −543 mb (Stone, IAEA, INDC(NDS)-0833, 2021). A site's number counts its element's sites in the structure's order.", "The isomer shift is against InSb, from the density at the nucleus by a straight line that is fitted to the measured shifts of 16 sites. In our tests that line put InSb itself at +0.47 mm/s, and not at zero. How well it ranks similar crystals hasn't been tested.", "Spin–orbit coupling is left out, which can move the gradients at and beside Yb and Sb. In our tests it moved some heavy elements' by next to nothing, and Bi's in Bi₂Se₃ by over half.", "The remaining notes are on the crystal's structure and ground state.", "r²SCAN binds trivalent Yb too weakly, by about 0.6 eV for each Yb atom beyond its usual error, and divalent YbCl₂ by 0.4, in our tests against measurement."], "caution": "The crystal's structure or ground state is in some doubt; see the notes after the results.", "values": {"sites": {"Sb1": {"isomer_shift_mm_per_s": 1.78, "quadrupole_coupling_mm_per_s": -1.65, "Vzz_1e21_V_per_m2": 3.76, "asymmetry": 0, "Vzz_axis": "along c (towards a neighbouring Yb)"}, "Sb2": {"isomer_shift_mm_per_s": 1.83, "quadrupole_coupling_mm_per_s": 2.37, "Vzz_1e21_V_per_m2": -5.4, "asymmetry": 0, "Vzz_axis": "along c (towards a neighbouring Sr)"}}, "mean_isomer_shift_mm_per_s": 1.81}, "structure": {"cell": {"a": 4.696, "c": 16.609}, "sites": [["Sr", "2a", 0, 0, 0], ["Ca", "4b", 0, 0.5, 0.1738], ["Yb", "2a", 0, 0, 0.3309], ["Sb", "2a", 0, 0, 0.5351], ["Sb", "2a", 0, 0, 0.8074], ["O", "2a", 0, 0, 0.1863]], "relaxed_in": "r²SCAN+rVV10", "starting_structure": "a calculated one from the Open Quantum Materials Database"}, "ground_state": {"method": "r²SCAN+rVV10", "program": "dft", "energy_above_hull_meV_per_atom": 26, "magnetic_order": "none"}, "notes_on_the_results": {"notes": ["By Löwdin's projections, Sb1's valence shell holds 1.46 s and 4.11 p electrons, of which the p orbital along the axis of Vzz holds 1.37 electrons, and the two across it 1.37 each on average; Sb2's valence shell holds 1.42 s and 4.04 p electrons, of which the p orbital along the axis of Vzz holds 1.36 electrons, and the two across it 1.34 each on average. These counts move charge from anions to cations, so they compare only between sites with like neighbours, and to about 0.03 electron. In our tests an imbalance of under 0.2 electron followed the gradient poorly. In a few test crystals an s electron was worth about −19 mm/s of shift, and a p electron +1.", "The remaining notes are on the crystal's structure and ground state.", "r²SCAN puts ytterbium's filled 4f states too high, which often closes a gap. In that functional the crystal's electrons nearly fill whole bands, so the real one may well be a semiconductor.", "Spin–orbit coupling takes the ground state's density of states at the Fermi level from 0.10 to 0.30 per eV per atom."]}, "run_times": {"this_property": ["r²SCAN+rVV10 single point with electric field gradients, 2 runs (7 atoms): 21 s (1,125 k-points) and 44 s (2,352 k-points) on 16 vCPUs (Intel Xeon).", "r²SCAN+rVV10 single point (7 atoms, 512 k-points): 78 s on 4 vCPUs (Intel Xeon).", "Together these used 23 vCPU-minutes."]}}